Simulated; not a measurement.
{"formula": "Y2Mo3Si4", "space_group": "P2_1/c", "property": "orbital make-up of the electronic states", "method": {"name": "r²SCAN, with Löwdin's projections of the states", "program": "our DFT code", "known_error": "In our tests on 61 crystals, our DFT code and VASP agreed within 0.05 eV on a centre and 1 point on a share nine times in ten, but another choice of orbitals often changes a share by 10 to 60% of itself, and typically moves a centre by 0.1 eV, or by 0.3 for an early metal's d and 0.7 for a metal's p."}, "notes": ["Our DFT code projects the states on free atoms' orbitals, made orthogonal by Löwdin's method, and our own script averages over energy, so counts and shares are approximate.", "A shell's centre is the mean energy of the middle 80% of its filled states, over all its element's atoms, and its marks are the means around their 10% and 90% points. Its count includes its share of the bonds, so a formally empty shell has one too.", "Energies are from the Fermi level, and states are counted down to −17 eV. A shell may have gaps between its marks, so its centre is a mean and needn't be a level. Weight in a distant band can pull a mark far out, and the centre too.", "Densities of states are of both spins, and are converged to about 5%, except beside narrow peaks and in dips. Those at the Fermi level are averaged over about 0.1 eV, so beside a steep edge they take in its tail.", "The rest of the states lies in shells that aren't named, such as most elements' outer s, or in no orbital, as between the atoms. Most metals' empty p shells aren't projected on, so their neighbours' counts and shares take in part of that weight.", "The d shell of Y is wide enough to take in part of the neighbours' states, so its weight in the filled states and at the Fermi level can be too high.", "The remaining notes are on the crystal's structure and ground state.", "A real form can lie above another if it is made at high pressure or temperature. DFT can also misrank two forms, as r²SCAN puts rutile above anatase, and hcp Co above bcc."], "caution": "The crystal's structure or ground state is in some doubt; see the notes after the results.", "structure": {"cell": {"a": 6.849, "b": 6.913, "c": 6.736, "beta": 108.86}, "sites": [["Y", "4e", 0.3087, 0.17, 0.4373], ["Mo", "2a", 0, 0, 0], ["Mo", "4e", 0.2497, 0.6624, 0.2512], ["Si", "4e", 0.0056, 0.6313, 0.8726], ["Si", "4e", 0.4093, 0.5454, 0.6307]], "relaxed_in": "r²SCAN", "starting_structure": "a calculated one from the Materials Project"}, "values": {"filled_shells": {"Y 4d": {"electrons_per_atom": 2.3, "centre_eV": -2.95, "lower_mark_eV": -7.8, "upper_mark_eV": -0.9}, "Mo 4d": {"electrons_per_atom": 5.4, "centre_eV": -2.59, "lower_mark_eV": -5.7, "upper_mark_eV": -0.7}, "Si 3p": {"electrons_per_atom": 2.8, "centre_eV": -3.56, "lower_mark_eV": -6.2, "upper_mark_eV": -1.7}}, "states_at_the_fermi_level_per_eV_per_atom": 0.32, "mean_states_per_eV_per_atom_in_ranges_from_the_fermi_level": {"−1.5 to 0 eV": 0.46, "−0.3 to 0 eV": 0.39, "0 to 0.3 eV": 0.46, "0 to 1.5 eV": 0.55}, "shares_at_the_fermi_level_percent": {"Mo 4d": 70, "Y 4d": 14, "Si 3p": 10, "the rest": 6}, "states_at_the_fermi_level_per_eV_per_atom_of_its_element": {"Y 4d": 0.21, "Mo 4d": 0.68, "Si 3p": 0.073}}, "ground_state": {"method": "r²SCAN", "program": "our DFT code", "energy_above_hull_meV_per_atom": 7, "magnetic_order": "none"}, "notes_on_the_results": {"notes": ["Within 1.5 eV of the Fermi level the density of states, per eV and atom and averaged over about 0.1 eV, is highest (0.65) at the lower end of that range. Within 1.5 eV of the Fermi level it is lowest (0.24) at −0.60 eV.", "The remaining notes are on the crystal's structure and ground state.", "The crystal lies 7 meV per atom above another structure of this formula, one built by analogy with a form of Lu₂Mo₃Si₄, in space group Pnma."]}, "run_times": {"this_property": ["Our DFT code, r²SCAN single point with density of states (18 atoms, 180 k-points, 1,100-point k-mesh for the density of states): 42 s on 16 vCPUs (AMD EPYC)."]}}